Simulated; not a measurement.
{"formula": "CsTmMnTe3", "space_group": "Cmcm", "property": "Bader charges", "method": {"name": "r²SCAN+rVV10, with Bader's analysis of the density", "program": "our DFT code", "known_error": "In our tests on ten compounds of lanthanides with 4f in the core, our DFT code's charge on the lanthanide was 0.03 to 0.08 e higher than VASP's, and no other element's differed by more."}, "notes": ["A Bader charge is not an oxidation state: in a salt it's usually smaller, and in an alloy it also counts how the atoms share the space.", "Our own script averages the atoms' charges, and gives any maximum of the density on a bond between two like atoms of a non-metal or metalloid to those atoms.", "The values leave out spin–orbit coupling.", "The remaining notes are on the crystal's structure and ground state.", "Tm is calculated as trivalent, with its 4f electrons held in the core, so their moment and levels are left out. Its PAW file is pslibrary's, regenerated with an added f projector that was set by agreement with VASP.", "Tm's empty 4f level may really lie below the conduction band, and narrow the gap.", "Without a U, the gap in r²SCAN+rVV10 of a compound with moments on an open d shell can be several times too narrow.", "With spin–orbit coupling a gap in r²SCAN+rVV10 is usually too narrow, so it needn't be nearer the real one than the gap without.", "The ground state's values with spin–orbit coupling are our DFT code's without it, plus the changes that VASP finds in r²SCAN, since our DFT code can't add it with our PAW files that hold 4f electrons in the core.", "r²SCAN+rVV10 can choose the wrong magnetic order, or give one to a crystal that really has none."], "caution": "The crystal's structure or ground state is in some doubt; see the notes after the results.", "structure": {"cell": {"a": 4.38, "b": 16.749, "c": 11.573}, "sites": [["Cs", "4c", 0, 0.2557, 0.25], ["Tm", "4a", 0, 0, 0], ["Mn", "4c", 0, 0.5399, 0.25], ["Te", "4c", 0, 0.9416, 0.25], ["Te", "8f", 0, 0.3778, 0.5511]], "relaxed_in": "r²SCAN+rVV10", "starting_structure": "a calculated one from the Open Quantum Materials Database"}, "values": {"mean_charges_e": {"Cs": 0.78, "Tm": 1.8, "Mn": 0.89, "Te": -1.15}, "mean_basin_volumes_Å3": {"Cs": 39.0, "Tm": 16.4, "Mn": 15.8, "Te": 47.0}}, "ground_state": {"method": "r²SCAN+rVV10", "program": "our DFT code", "energy_above_hull_meV_per_atom": 0, "magnetic_order_without_4f_moments": "antiferromagnetic"}, "notes_on_the_results": {"notes": ["The remaining notes are on the crystal's structure and ground state.", "The ground state's band edges weren't searched for again with spin–orbit coupling, so its gap with that may be too wide."]}, "run_times": {"this_property": ["Our DFT code, r²SCAN+rVV10 single point with Bader charges (24 atoms, 60 k-points, spin-polarised): 39 s on 16 vCPUs (AMD EPYC)."]}}